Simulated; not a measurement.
{"formula": "AgAuCl4", "space_group": "C2/c", "property": "surface energy and band edges", "of": {"face": "(0 0 1)", "terminations": ["half a plane of Ag, with Cl at 1.15 Å beneath it as cut", "half a plane of Ag, with Cl at 1.15 Å beneath it as cut"]}, "method": {"name": "r²SCAN+rVV10 on a slab, with HSE06 for the band edges that are marked so", "program": "dft", "known_error": "In our tests on ten faces, ionisation energies were on average 0.4 eV off in HSE06 and 0.8 in r²SCAN, and up to 1.1 and 1.7 too low (MgO), and seven faces' affinities 0.3 and 0.4 eV off on average, and up to 0.9 and 1.2; the surface energy is untested."}, "notes": ["Layers, chains or molecules can stay where the learned potential left them, with forces under the limit, so the outer atoms' moves are unsure.", "The cut leaves half of one plane on each side, and a face that ends in a whole plane can have very different values.", "The cut breaks 12.0 Ag–Cl (2.68 to 2.87 Å) bonds per nm², for the two new faces together.", "The slab's two sides end in the same planes, but their atoms may lie differently, so its energy and stress are their means, and any pair of numbers has one for each.", "The slab is bare and stoichiometric. A learned potential (PET-OMat) chose its cut and starting positions, from which r²SCAN+rVV10 relaxed it, with its middle held. A reconstruction may have been missed.", "The values leave out spin–orbit coupling.", "The remaining notes are on the crystal's structure and ground state.", "r²SCAN+rVV10 puts Cu's and Ag's filled d levels too high, so such a compound's gap is typically 1 to 2 eV too narrow, and can close."], "caution": "Some of these results are doubtful; see the notes after them.", "structure": {"cell": {"a": 12.405, "b": 4.024, "c": 13.041, "beta": 117.84}, "sites": [["Ag", "4e", 0, 0.4836, 0.25], ["Au", "4a", 0, 0, 0], ["Cl", "8f", 0.1206, 0.016, 0.4087], ["Cl", "8f", 0.1404, 0.3197, 0.6502]], "relaxed_in": "r²SCAN+rVV10", "starting_structure": "a measured one from the Crystallography Open Database", "slab": {"atoms": 48, "thickness_A": 23.1, "surface_cell": {"a": 6.52, "b": 8.05, "gamma": 108.0}}}, "values": {"mean_surface_energy_J_per_m2": 0.25, "ionisation_energy_eV": [6.88, 6.82], "electron_affinity_eV": [6.17, 6.11], "ionisation_energy_hse06_eV": [7.6, 7.54], "electron_affinity_hse06_eV": [5.82, 5.77], "mean_tensile_surface_stress_averaged_over_directions_N_per_m": -0.1, "outer_atoms_move_out_from_slab_middle_A": [{"Ag": -1.46}, {"Ag": -1.51}]}, "ground_state": {"method": "r²SCAN+rVV10", "program": "dft", "energy_above_hull_meV_per_atom": 0, "magnetic_order": "none"}, "notes_on_the_results": {"notes": ["Relaxing moves Ag atoms by up to 2.3 Å, so the values are of a face that has rearranged, and may no longer end as it was cut."]}, "run_times": {"this_property": ["The learned potential PET-OMat, first guess at the structure, which DFT may not use (12 atoms): 11 s on 4 vCPUs (Intel Xeon).", "The learned potential PET-OMat, screening and relaxations of candidate slabs, 3 runs (at most 128 atoms): from 55 s (1 face) to 6.5 min (15 faces) on 16 vCPUs (Intel Xeon), summing to 9.0 min.", "r²SCAN+rVV10 relaxation in a fixed cell, 6 runs (cell with vacuum): from 23 s (24 atoms, 12 k-points, 5 steps) to 3.2 min (48 atoms, 8 k-points, 14 steps) on 16 vCPUs, summing to 8.3 min.", "r²SCAN+rVV10 single point, 12 runs: from 8 s (12 atoms, 147 k-points) to 62 s (72 atoms, 10 k-points, cell with vacuum) on 16 vCPUs, summing to 5.3 min.", "r²SCAN+rVV10 single point (24 atoms, 8 k-points, cell with vacuum): 32 s on 4 vCPUs (Intel Xeon).", "r²SCAN+rVV10 single point with band energies, 3 runs (cell with vacuum): from 37 s (36 atoms, 21 k-points, bands at 21 k-points) to 2.7 min (72 atoms, 10 k-points, bands at 17 k-points) on 16 vCPUs (Intel Xeon), summing to 5.0 min.", "r²SCAN+rVV10 single point with band energies, 2 runs (12 atoms, bands at 1 k-point): 12 s (64 k-points) and 17 s (100 k-points) on 4 vCPUs (Intel Xeon).", "HSE06 single point with band energies (12 atoms, 64 k-points, bands at 1 k-point): 37 s on 16 vCPUs (AMD EPYC).", "HSE06 single point, 3 runs (cell with vacuum): from 49 s (24 atoms, 8 k-points) to 4.4 min (48 atoms, 6 k-points) on 16 vCPUs, summing to 6.4 min.", "Together these used 9.3 vCPU-hours.", "These runs were for 3 cuts of its faces together."]}}